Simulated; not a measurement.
{"formula": "V5Mo4Fe", "space_group": "P4/mmm", "property": "magnetic ground state among collinear orders", "method": {"name": "r²SCAN", "program": "dft", "known_error": "On metals of V to Ni other than oxides and halides in our tests, it told rightly whether a magnet has a net moment or is an antiferromagnet in 82 of 96, made strong magnets' net moments 14% too large on average, and gave moments to 13 of 22 that have no magnetic order. Its competing phases and elements may have used any of our builds. Put on one zero, their energies agreed within 0.13 meV per atom in nine of ten, but about one magnetic run in fifty ended in another state."}, "notes": ["The moments are spins alone, and a site's is that within a sphere whose radius is about 0.4 of its atom's shortest bond.", "A label such as V2 counts that element's sites, in the structure's order.", "r²SCAN puts the magnetic metals Cr, Fe and Co too low in energy beside many of their compounds, so one that has been made can seem unstable, most of all where that element is among its competing phases.", "Plain r²SCAN's moments in the antiferromagnetic metals that we tested were about right where the measured ones are large, but 1 to 2 μB too high where those are about 2 μB or less. Plain r²SCAN also gives moments, small or large, to many metals that have no magnetic order."], "caution": "Some of these results are doubtful; see the notes after them.", "structure": {"cell": {"a": 3.045, "c": 15.102}, "sites": [["V", "1a", 0, 0, 0], ["V", "2g", 0, 0, 0.2034], ["V", "2g", 0, 0, 0.4042], ["Mo", "2h", 0.5, 0.5, 0.1014], ["Mo", "2h", 0.5, 0.5, 0.3048], ["Fe", "1d", 0.5, 0.5, 0.5]], "relaxed_in": "r²SCAN", "starting_structure": "a calculated one from the Alexandria database"}, "values": {"magnetic_order": "antiferromagnetic", "kind_of_order_is_decided_in_this_method": false, "net_moment_μB_per_formula_unit": 0.0, "site_moments_μB": {"V2": [0.06, -0.06], "V3": [0.98, -0.98], "Mo2": [0.25, -0.25], "Fe": [2.46, -2.46]}, "list_of_orders": [{"order": "the ground state's order (spins opposed in all of the Fe–V3 pairs at 2.59 Å, none of the Fe–Fe pairs at 3.04 Å and all of the V3–V3 pairs at 12.21 Å)", "energy_meV_per_magnetic_atom": -1.7}, {"order": "spins opposed in all of the Fe–V3 pairs at 2.59 Å, none of the Fe–Fe pairs at 3.04 Å and none of the V3–V3 pairs at 12.21 Å", "energy_meV_per_magnetic_atom": 0}, {"order": "spins opposed in half of the Fe–Fe pairs at 3.04 Å (no moment on V and 1.9 μB on Fe)", "energy_meV_per_magnetic_atom": 98}]}, "ground_state": {"method": "r²SCAN", "program": "dft", "energy_above_hull_meV_per_atom": 17}, "notes_on_the_results": {"notes": ["By their coarse meshes of k-points, the list's energies can be several meV off.", "The magnetic order is undecided, since the lowest states are too close to rank with confidence. One of them has a net moment of 0.5 μB per formula unit, and the values are for another. Spins are opposed in all of the Fe–V3 pairs at 2.59 Å and in none of the V3–V3 pairs at 2.89 Å. The spins form alternating (001) layers, 1.4 to 12.2 Å apart.", "This is the lowest state found from 14 collinear starts. The list's distances and energies, per magnetic atom, are from rougher runs with fewer k-points, on the structure relaxed from parallel spins. With the full k-points, and relaxed only where that promised a gain, this state lies 1.2 meV per magnetic atom below the state that parallel spins led to. Relaxing this order promised next to no gain, so its structure is the one to which the parallel start relaxed. Some spins of a parallel start turned over by themselves, so there is no relaxed parallel state to compare with. The list leaves out further states, from +126 up. The atoms that count as magnetic here are 2/5 of the V and all of the Fe."]}}